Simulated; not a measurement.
{"formula": "HfNb2Se6", "space_group": "C2/m", "property": "Bader charges", "method": {"name": "r²SCAN+rVV10, with Bader's analysis of the density", "program": "our DFT code", "known_error": "In our tests on over 100 crystals, our DFT code's and VASP's mean charges of an element differed by 0.01 e in the median, and by about 0.3 e at most, in perchlorates, where our DFT code's match a calculation with all the electrons."}, "notes": ["Sites are numbered by element in the order of the structure's list, and are given only where an element's atoms differ by 0.05 e or more.", "A Bader charge is not an oxidation state: in a salt it's usually smaller, and in an alloy it also counts how the atoms share the space.", "Our own script averages the atoms' charges, and gives any maximum of the density on a bond between two like atoms of a non-metal or metalloid to those atoms.", "Electrons between the atoms, as in an electride, count as an atom's unless the density has a maximum there.", "The values leave out spin–orbit coupling."], "caution": "The crystal's structure or ground state is in some doubt; see the notes after the results.", "values": {"mean_charges_e": {"Hf": 2.02, "Nb": 1.61, "Se": -0.87}, "charges_of_unlike_sites_e": {"Se1": -0.88, "Se2": -0.8, "Se3": -0.95}, "mean_basin_volumes_Å3": {"Hf": 12.8, "Nb": 13.6, "Se": 28.0}}, "structure": {"cell": {"a": 13.89, "b": 3.582, "c": 8.83, "beta": 108.61}, "sites": [["Hf", "2a", 0, 0, 0], ["Nb", "4i", 0.3251, 0, 0.6515], ["Se", "4i", 0.0306, 0, 0.3136], ["Se", "4i", 0.3123, 0, 0.3551], ["Se", "4i", 0.3557, 0, 0.967]], "relaxed_in": "r²SCAN+rVV10", "starting_structure": "a calculated one from the Alexandria database"}, "ground_state": {"method": "r²SCAN+rVV10", "program": "our DFT code", "energy_above_hull_meV_per_atom": 52, "magnetic_order": "antiferromagnetic"}, "notes_on_the_results": {"notes": ["The remaining notes are on the crystal's structure and ground state.", "DFT often gives a metal weak moments that the real one lacks, so this one's may not be real.", "In its magnetic order, a distortion strains the crystal by up to 0.5% and shifts atoms by up to 0.06 Å, which is averaged out in the structure that is given."]}, "run_times": {"this_property": ["Our DFT code, r²SCAN+rVV10 single point with Bader charges (18 atoms, 240 k-points, spin-polarised): 2.7 min on 16 vCPUs (AMD EPYC)."]}}